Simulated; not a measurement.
{"formula": "ZrTiCoPd", "space_group": "P4mm", "property": "orbital make-up of the electronic states", "method": {"name": "r²SCAN, with Löwdin's projections of the states", "program": "our DFT code", "known_error": "In our tests on 61 crystals, our DFT code and VASP agreed within 0.05 eV on a centre and 1 point on a share nine times in ten, but another choice of orbitals often changes a share by 10 to 60% of itself, and typically moves a centre by 0.1 eV, or by 0.3 for an early metal's d and 0.7 for a metal's p."}, "notes": ["Our DFT code projects the states on free atoms' orbitals, made orthogonal by Löwdin's method, and our own script averages over energy, so counts and shares are approximate.", "A shell's centre is the mean energy of the middle 80% of its filled states, over all its element's atoms, and its marks are the means around their 10% and 90% points. Its count includes its share of the bonds, so a formally empty shell has one too.", "Energies are from the Fermi level, and states are counted down to −12 eV, or −17 for Zr 4d and Ti 3d. A shell may have gaps between its marks, so its centre is a mean and needn't be a level. Weight in a distant band can pull a mark far out, and the centre too.", "Densities of states are of both spins, and are converged to about 5%, except beside narrow peaks and in dips. Those at the Fermi level are averaged over about 0.1 eV, so beside a steep edge they take in its tail.", "The rest of the states lies in shells that aren't named, such as most elements' outer s, or in no orbital, as between the atoms. Most metals' empty p shells aren't projected on, so their neighbours' counts and shares take in part of that weight.", "The remaining notes are on the crystal's structure and ground state.", "r²SCAN puts the magnetic metals Cr, Fe and Co too low in energy beside many of their compounds, so one that has been made can seem unstable, most of all where that element is among its competing phases.", "r²SCAN can give a metal moments that are too large, or that the real one lacks, and can choose the wrong order."], "structure": {"cell": {"a": 3.007, "c": 6.99}, "sites": [["Zr", "1a", 0, 0, 0], ["Ti", "1a", 0, 0, 0.4611], ["Co", "1b", 0.5, 0.5, 0.2652], ["Pd", "1b", 0.5, 0.5, 0.693]], "relaxed_in": "r²SCAN", "starting_structure": "a calculated one from the Alexandria database"}, "values": {"filled_shells": {"Zr 4d": {"electrons_per_atom": 3.1, "centre_eV": -1.95, "lower_mark_eV": -4.4, "upper_mark_eV": -0.3}, "Ti 3d": {"electrons_per_atom": 2.9, "centre_eV": -2.41, "lower_mark_eV": -4.6, "upper_mark_eV": -0.4}, "Co 3d": {"electrons_per_atom": 7.8, "centre_eV": -2.46, "lower_mark_eV": -3.8, "upper_mark_eV": -1.3}, "Pd 4d": {"electrons_per_atom": 9.2, "centre_eV": -3.81, "lower_mark_eV": -4.9, "upper_mark_eV": -2.2}}, "states_at_the_fermi_level_per_eV_per_atom": 0.58, "mean_states_per_eV_per_atom_in_ranges_from_the_fermi_level": {"−1.5 to 0 eV": 0.74, "−0.3 to 0 eV": 0.69, "0 to 0.3 eV": 0.66, "0 to 1.5 eV": 1.12}, "shares_at_the_fermi_level_percent": {"Zr 4d": 39, "Ti 3d": 24, "Co 3d": 10, "Pd 4d": 9, "the rest": 19}, "states_at_the_fermi_level_per_eV_per_atom_of_its_element": {"Zr 4d": 0.9, "Ti 3d": 0.56, "Co 3d": 0.23, "Pd 4d": 0.2}}, "ground_state": {"method": "r²SCAN", "program": "our DFT code", "energy_above_hull_meV_per_atom": 87, "magnetic_order": "ferromagnetic"}, "notes_on_the_results": {"notes": ["Within 1.5 eV of the Fermi level the density of states, per eV and atom and averaged over about 0.1 eV, is highest (1.61) at +1.25 eV. Within 1.5 eV of the Fermi level it is lowest (0.51) at −1.05 eV."]}, "run_times": {"this_property": ["Our DFT code, r²SCAN single point with density of states (4 atoms, 720 k-points, 4,840-point k-mesh for the density of states, spin-polarised): 2.0 min on 4 vCPUs (AMD EPYC)."]}}